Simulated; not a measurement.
{"formula": "ZnScNpO6", "space_group": "P-31c", "property": "band gap", "method": {"name": "HSE06, without phonons or spin–orbit coupling, but for the values that name the coupling", "program": "dft", "known_error": "In our three tests on gaps that end in an empty f level, HSE06 without spin–orbit coupling lay 0 to 1.1 eV above the measured optical gap."}, "notes": ["HSE06's band edges were sought on its k-mesh, at points where the ground state's bands lie at or near their edges, and where its own levels pointed to a narrower gap. So a place that symmetry doesn't fix is usually taken from those bands, and is only rough.", "The change that spin–orbit coupling makes to the gap is from HSE06 made self-consistent with it.", "Coordinates of k are in the reciprocal axes of the conventional cell."], "structure": {"cell": {"a": 5.222, "c": 9.269}, "sites": [["Zn", "2c", "1/3", "2/3", 0.25], ["Sc", "2b", 0, 0, 0], ["Np", "2d", "2/3", "1/3", 0.25], ["O", "12i", 0.0124, 0.3423, 0.6306]], "relaxed_in": "r²SCAN", "starting_structure": "a calculated one from the Alexandria database"}, "values": {"band_gap_eV": 2.69, "gap_type": "indirect, but nearly direct", "valence_top_at": "near k = (0.34, 0.31, 0.2)", "conduction_bottom_at": "Γ", "least_direct_gap_eV": 2.72, "least_direct_gap_at": "near k = (0.34, 0.31, 0.2)", "band_gap_with_spin_orbit_eV": 2.44, "gap_type_with_spin_orbit": "indirect", "least_direct_gap_with_spin_orbit_eV": 2.48}, "ground_state": {"method": "r²SCAN", "program": "dft", "energy_above_hull_meV_per_atom": 111, "band_gap_eV": 0.99, "band_gap_with_spin_orbit_eV": 0.82, "magnetic_order": "none"}, "run_times": {"this_property": ["HSE06 single point with band energies, 2 runs (18 atoms): 56 s (32 k-points, bands at 2 k-points) and 2.4 min (75 k-points, bands at 5 k-points) on 16 vCPUs (Intel Xeon).", "HSE06+SOC single point with band energies (18 atoms, 32 k-points, bands at 2 k-points): 6.8 min on 32 vCPUs (Intel Xeon).", "Together these used 4.5 vCPU-hours."]}}